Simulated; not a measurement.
{"formula": "Rb2MnS2", "space_group": "Ibam", "property": "electronic permittivity and Born charges", "method": {"name": "HSE06 perturbation theory, with the ions held, on the structure from r²SCAN+rVV10, in its magnetic order", "program": "dft", "known_error": "In our tests of HSE06 on 15 magnetic insulators, beside four in which it gave no value or didn't finish, the electronic permittivity was typically 6% from the measured one, and no crystal's mean error was much over 10%, except in two compounds of Eu, whose values were 20 and 51% too high."}, "notes": ["The indices and the reflectance, at normal incidence, hold well below the gap and above the vibrations, and the polarisability is by Clausius and Mossotti's relation. A single permittivity is a mean over directions, and the single index and the reflectance follow from the mean electronic permittivity. The principal indices are listed lowest first, and the birefringence is their spread.", "Tensors have x along a and y in the plane of a and b, and a Born tensor is that of the atom at its site's listed position, with a row for each direction of the field.", "The structure's stability wasn't tested in HSE06.", "The remaining notes are on the crystal's structure and ground state.", "Without a U, the gap in r²SCAN+rVV10 of a compound with moments on an open d shell can be several times too narrow.", "r²SCAN+rVV10 can choose the wrong magnetic order, or give one to a crystal that really has none."], "values": {"electronic_permittivity": 3.55, "refractive_index": 1.89, "principal_refractive_indices": [1.829, 1.844, 1.979], "birefringence": 0.15, "reflectance_below_the_gap": 0.094, "electronic_polarisability_Å3_per_formula_unit": 15.8, "electronic_permittivity_tensor": [[3.4, 0, 0], [0, 3.34, 0], [0, 0, 3.92]], "born_charges_e": [{"site": "Rb", "mean": 1.19, "tensor": [[1.21, 0.19, 0], [0.08, 1.22, 0], [0, 0, 1.13]]}, {"site": "Mn", "mean": 1.5, "tensor": [[1.18, 0, 0], [0, 1.1, 0], [0, 0, 2.2]]}, {"site": "S", "mean": -1.94, "tensor": [[-1.81, -0.5, 0], [-0.47, -1.77, 0], [0, 0, -2.23]]}]}, "structure": {"cell": {"a": 7.072, "b": 13.127, "c": 6.184}, "sites": [["Rb", "8j", 0.1561, 0.3516, 0], ["Mn", "4a", 0, 0, 0.25], ["S", "8j", 0.1856, 0.0997, 0]], "relaxed_in": "r²SCAN+rVV10", "starting_structure": "a measured one from the Crystallography Open Database"}, "ground_state": {"method": "r²SCAN+rVV10", "program": "dft", "energy_above_hull_meV_per_atom": 0, "magnetic_order": "antiferromagnetic"}, "run_times": {"this_property": ["HSE06 single point (10 atoms, 16 k-points, spin-polarised): 23 s on 16 vCPUs (AMD EPYC).", "HSE06 DFPT permittivity and Born charges with their ground state (10 atoms, 16 k-points, further k-points of its own for the field's response, spin-polarised): 1.8 min on 32 vCPUs (AMD EPYC).", "Together these used 64 vCPU-minutes."]}}